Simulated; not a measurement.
{"formula": "Ca2Co", "space_group": "I4/mmm", "property": "magnetic ground state among collinear orders", "method": {"name": "r²SCAN", "program": "dft", "known_error": "On metals of V to Ni other than oxides and halides in our tests, it told rightly whether a magnet has a net moment or is an antiferromagnet in 82 of 96, made strong magnets' net moments 14% too large on average, and gave moments to 13 of 22 that have no magnetic order. Its competing phases and elements may have used any of our builds. Put on one zero, their energies agreed within 0.13 meV per atom in nine of ten, but about one magnetic run in fifty ended in another state."}, "notes": ["The moments are spins alone, and a site's is that within a sphere whose radius is about 0.4 of its atom's shortest bond.", "r²SCAN puts the magnetic metals Cr, Fe and Co too low in energy beside many of their compounds, so one that has been made can seem unstable, most of all where that element is among its competing phases.", "Plain r²SCAN's moments in the antiferromagnetic metals that we tested were about right where the measured ones are large, but 1 to 2 μB too high where those are about 2 μB or less. Plain r²SCAN also gives moments, small or large, to many metals that have no magnetic order."], "caution": "Some of these results are doubtful; see the notes after them.", "values": {"magnetic_order": "antiferromagnetic", "kind_of_order_is_decided_in_this_method": true, "net_moment_μB_per_formula_unit": 0.0, "site_moments_μB": {"Ca": [0.18, -0.18], "Co": [1.63, -1.63]}, "list_of_orders": [{"order": "the ground state's order (spins opposed in none of the Co–Co pairs at 3.64 Å and all at 6.97 Å)", "energy_meV_per_magnetic_atom": -102}, {"order": "spins opposed in half of the Co–Co pairs at 3.64 Å and half at 6.97 Å", "energy_meV_per_magnetic_atom": -26}, {"order": "parallel spins", "energy_meV_per_magnetic_atom": 0}, {"order": "spins opposed in all of the Co–Co pairs at 3.64 Å and half at 6.97 Å", "energy_meV_per_magnetic_atom": 60}]}, "structure": {"cell": {"a": 3.624, "c": 12.796}, "sites": [["Ca", "4e", 0, 0, 0.372], ["Co", "2a", 0, 0, 0]], "relaxed_in": "r²SCAN", "starting_structure": "a guess, made by putting other elements into a structure that a learned potential had relaxed, and scaling its cell"}, "ground_state": {"method": "r²SCAN", "program": "dft", "energy_above_hull_meV_per_atom": 260}, "notes_on_the_results": {"notes": ["By their coarse meshes of k-points, the list's energies can be several meV off.", "Another structure of this formula, one from OQMD in space group C2/m, lies 155 meV per atom below the crystal.", "Spins are parallel out to 5.12 Å, and opposed in all of the Co–Co pairs at 6.89 Å and in none at 7.25 Å. The spins form alternating (001) layers, 6.4 Å apart.", "This is the lowest state found from nine collinear starts. The list's distances and energies, per Co, are from rougher runs with fewer k-points, on the structure relaxed from parallel spins. With the two compared states relaxed and with the full k-points, this state lies 106 meV per Co below parallel spins. The list leaves out the state without moments, which lies at +554."]}}